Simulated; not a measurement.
{"formula": "LaPdO3", "space_group": "Pnma", "property": "orbital make-up of the electronic states", "method": {"name": "r²SCAN, with Löwdin's projections of the states", "program": "our DFT code", "known_error": "In our tests on 61 crystals, our DFT code and VASP agreed within 0.05 eV on a centre and 1 point on a share nine times in ten, but another choice of orbitals often changes a share by 10 to 60% of itself, and typically moves a centre by 0.1 eV, or by 0.3 for an early metal's d and 0.7 for a metal's p."}, "notes": ["Our DFT code projects the states on free atoms' orbitals, made orthogonal by Löwdin's method, and our own script averages over energy, so counts and shares are approximate.", "A shell's centre is the mean energy of the middle 80% of its filled states, over all its element's atoms, and its marks are the means around their 10% and 90% points. Its count includes its share of the bonds, so a formally empty shell has one too.", "What a shell has below the lowest energy that is counted, as in the 2s bands of N, O and F, is left out, so its count can be short.", "Energies are from the Fermi level, and states are counted down to −12 eV. A shell may have gaps between its marks, so its centre is a mean and needn't be a level. Weight in a distant band can pull a mark far out, and the centre too.", "Densities of states are of both spins, and are converged to about 5%, except beside narrow peaks and in dips. Those at the Fermi level are averaged over about 0.1 eV, so beside a steep edge they take in its tail.", "The rest of the states lies in shells that aren't named, such as most elements' outer s, or in no orbital, as between the atoms. Most metals' empty p shells aren't projected on, so their neighbours' counts and shares take in part of that weight.", "The d shell of La is wide enough to take in part of the neighbours' states, so its weight in the filled states and at the Fermi level can be too high.", "The f shell of La is empty in the free atom, so its count is mixed in from other states, and its weight in the filled states and at the Fermi level depends much on the projection."], "values": {"filled_shells": {"La 5d": {"electrons_per_atom": 1.1, "centre_eV": -4.2, "lower_mark_eV": -6.1, "upper_mark_eV": -1.8}, "La 4f": {"electrons_per_atom": 0.2, "centre_eV": -3.12, "lower_mark_eV": -5.4, "upper_mark_eV": -1.5}, "Pd 4d": {"electrons_per_atom": 8.2, "centre_eV": -3.7, "lower_mark_eV": -6.3, "upper_mark_eV": -1.1}, "O 2p": {"electrons_per_atom": 4.8, "centre_eV": -3.79, "lower_mark_eV": -6.2, "upper_mark_eV": -1.6}}, "states_at_the_fermi_level_per_eV_per_atom": 0.33, "mean_states_per_eV_per_atom_in_ranges_from_the_fermi_level": {"−1.5 to 0 eV": 0.38, "−0.3 to 0 eV": 0.39, "0 to 0.3 eV": 0.29, "0 to 1.5 eV": 0.24}, "shares_at_the_fermi_level_percent": {"Pd 4d": 52, "O 2p": 37, "La 5d": 2, "La 4f": 1, "the rest": 9}, "states_at_the_fermi_level_per_eV_per_atom_of_its_element": {"La 5d": 0.037, "La 4f": 0.012, "Pd 4d": 0.86, "O 2p": 0.2}}, "structure": {"cell": {"a": 5.919, "b": 7.805, "c": 5.632}, "sites": [["La", "4c", 0.0633, 0.25, 0.4833], ["Pd", "4a", 0, 0, 0], ["O", "4c", 0.467, 0.25, 0.6017], ["O", "8d", 0.2031, 0.5482, 0.6996]], "relaxed_in": "r²SCAN", "starting_structure": "a measured one from the Crystallography Open Database"}, "ground_state": {"method": "r²SCAN", "program": "our DFT code", "energy_above_hull_meV_per_atom": 41, "magnetic_order": "none"}, "notes_on_the_results": {"notes": ["Within 1.5 eV of the Fermi level the density of states, per eV and atom and averaged over about 0.1 eV, is highest (1.15) at −1.35 eV. It stays above half of that from −2.23 to −1.18 eV. Unaveraged, it is under 0.002, as in a gap or a very light band, from about −1.03 to −0.63 eV."]}, "run_times": {"this_property": ["Our DFT code, r²SCAN single point with density of states (20 atoms, 210 k-points, 1,188-point k-mesh for the density of states): 33 s on 16 vCPUs (AMD EPYC)."]}}